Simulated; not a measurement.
{"formula": "Sn21O6(OH)14Cl16", "space_group": "R32", "property": "spin–orbit splittings at the band edges", "method": {"name": "r²SCAN with spin–orbit coupling", "program": "dft", "known_error": "In our tests on 11 semiconductors with no atom heavier than tellurium, r²SCAN's split-off energies were typically 5% under the measured ones (in Carrier and Wei, arXiv:cond-mat/0403409), while its gaps are usually too narrow, and its spin splittings have had only one test against measurement (Sakano et al., arXiv:1205.3005)."}, "notes": ["The bands, and so the gap, were made self-consistent with spin–orbit coupling, with no atom moved.", "Coordinates of k are in the reciprocal axes of the conventional cell.", "The remaining notes are on the crystal's structure and ground state.", "The gap in r²SCAN is typically 20 to 30% too narrow, by our tests."], "structure": {"cell": {"a": 10.11, "c": 43.993}, "sites": [["Sn", "6c", 0, 0, 0.0677], ["Sn", "6c", 0, 0, 0.3031], ["Sn", "6c", 0, 0, 0.4091], ["Sn", "9d", 0.2712, 0, 0], ["Sn", "18f", 0.0012, 0.7396, 0.7617], ["Sn", "18f", 0.0345, 0.2193, 0.1298], ["O", "6c", 0, 0, 0.1531], ["O", "18f", -0.0093, 0.1589, 0.6659], ["O", "18f", 0.0058, 0.8302, 0.5609], ["O", "18f", 0.0179, 0.851, 0.8967], ["H", "6c", 0, 0, 0.1751], ["H", "18f", 0.0165, 0.8607, 0.4601], ["H", "18f", 0.0983, 0.2026, 0.3472], ["Cl", "3b", 0, 0, 0.5], ["Cl", "9e", 0.632, 0, 0.5], ["Cl", "18f", 0.0016, 0.6706, 0.6266], ["Cl", "18f", 0.0058, 0.3426, 0.6011]], "relaxed_in": "r²SCAN", "starting_structure": "a calculated one from the Materials Project"}, "values": {"r²SCAN_gap_without_the_coupling_eV": 3.46, "r²SCAN_gap_with_the_coupling_eV": 3.4, "valence_top_at": "near k = (0.29, 0.29, 0.25)", "conduction_bottom_at": "near k = (0, 0.21, 1.42)", "valence_spin_splitting_meV": 2, "conduction_spin_splitting_meV": 67, "conduction_spin_splitting_coefficient_α_eV_Å": 0.5}, "ground_state": {"method": "r²SCAN", "program": "dft", "energy_above_hull_meV_per_atom": 0, "magnetic_order": "none"}, "notes_on_the_results": {"notes": ["Without the coupling, neither edge is a threefold level that lies clear of the other bands, so no split-off energy is given.", "Spins at the valence edge: the band's two branches lie 1.8 meV apart. The edge lies 0.190 Å⁻¹ from the zone-boundary point k = (0.5, 0, 0.5), where time reversal makes them meet, and 17 meV higher than the band there. That is more than the splitting, so the edge has been moved by something else, and no linear coefficient describes it.", "Spins at the conduction edge: the band's two branches lie 67 meV apart. The edge lies 0.150 Å⁻¹ from the zone-boundary point k = (0, 0, 1.5), where time reversal makes them meet, and 32 meV lower than the band there. Near that point they part by 2αk, with a linear coefficient α of 0.50 eV Å along [0 0 1] and 0.43 across it. The spins point towards the point or away from it, in a radial pattern, one way where k lies along [0 0 1] and the other way where it lies across that. Their component along any one axis makes up at most 84% of their squared length, with each direction of k weighted by its splitting squared. But the spin–orbit field that splits the branches keeps less to one axis than the spins do, since they follow it more fully along some axes than along others. The field's share, which is the largest α² over the sum of α² along α's three principal axes, is 40%, and counts as the overall share. Rashba's pattern makes up 0% of the spins' squared length, with the same weights."]}, "run_times": {"this_property": ["r²SCAN+SOC single point with band energies (71 atoms, 16 k-points, with a search for the band edges over many further k-points): 18 min on 16 vCPUs (Intel Xeon)."]}}